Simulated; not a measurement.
{"formula": "Sr6TiRu2O12", "space_group": "C2/m", "property": "band gap", "method": {"name": "HSE06, without phonons or spin–orbit coupling", "program": "The DFT code for HSE06 without symmetry, with its own PAW data, and the DFT code for the rest", "known_error": "In our one test on a magnet of a 4d or 5d metal HSE06's gap was about 2 eV wider than the measured one, and in 44 magnetic insulators of 3d metals it missed by 0.7 eV on average."}, "notes": ["The remaining notes are on the crystal's structure and ground state.", "r²SCAN can choose the wrong magnetic order, or give one to a crystal that really has none."], "caution": "Some of these results are doubtful; see the notes after them.", "structure": {"cell": {"a": 16.484, "b": 5.491, "c": 6.904, "beta": 113.44}, "sites": [["Sr", "4i", 0.1177, 0, 0.707], ["Sr", "4i", 0.2154, 0, 0.2919], ["Sr", "4i", 0.4517, 0, 0.7088], ["Ti", "2a", 0, 0, 0], ["Ru", "4i", 0.333, 0, 0.9999], ["O", "4e", 0.25, 0.25, 0], ["O", "4i", 0.0525, 0, 0.3161], ["O", "4i", 0.2804, 0, 0.676], ["O", "4i", 0.3885, 0, 0.3234], ["O", "8j", 0.0829, 0.2486, 0.0002]], "relaxed_in": "r²SCAN", "starting_structure": "a guess, made by putting other elements into another crystal's structure, and relaxing or resizing it with learned potentials"}, "values": {"band_gap_eV": 1.47, "gap_type": null, "least_direct_gap_eV": null}, "ground_state": {"method": "r²SCAN", "program": "dft", "energy_above_hull_meV_per_atom": 0, "band_gap_eV": 0.17, "magnetic_order": "antiferromagnetic"}, "notes_on_the_results": {"notes": ["Whether the gap is direct is left open, since the calculated cell, of 84 atoms, is nearly 12 copies of a smaller one, whose bands it folds together.", "HSE06 was run without symmetry, from five starts, in each of which it was first converged with the atoms moved at random by about 0.03 Å in each coordinate.", "All five reached the state that is given.", "That state lies 3.1 meV per atom below the one that HSE06 reaches from the usual start, with symmetry, on the same structure.", "Further starts, or a larger cell, might reach a lower state.", "The structure wasn't relaxed in HSE06's state, and any distortion would change the gap.", "HSE06 can hold up moments and open a false gap in a compound of a 4d or 5d metal that is really a metal, as many ruthenates and molybdates are.", "The remaining notes are on the crystal's structure and ground state.", "In its magnetic order, a distortion strains the crystal by up to 0.2% and shifts atoms by up to 0.04 Å, which is averaged out in the structure that is given.", "The ground state leaves out spin–orbit coupling, which is strong on Ru, and can change or remove the moments, and with them the order and any gap."]}, "run_times": {"this_property": ["HSE06 single point with band energies (84 atoms, 6 k-points, bands at 3 k-points, spin-polarised): 2.7 min on 32 vCPUs (AMD EPYC).", "HSE06 single point with band energies (84 atoms, 6 k-points, spin-polarised, from the usual start, bands at 3 k-points): 6.7 min on 16 vCPUs (Intel Xeon).", "HSE06 search for a lower state (84 atoms, 6 k-points, spin-polarised, without symmetry, with all 5 starts and their SCFs on moved atoms, bands at 6 k-points): 2.2 h on 16 vCPUs (Intel Xeon).", "Together these used 39 vCPU-hours."]}}